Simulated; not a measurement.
{"material": "Ge/In₀.₂₅Ga₀.₇₅As₀.₈₁₂₅P₀.₁₈₇₅ on Ge(110)", "family": "junctions between semiconductors of different families", "design": {"substrate": "Ge", "face": "110", "first": "Ge", "second": "In0.25Ga0.75As0.8125P0.1875"}, "method": "VASP, version 6.6.1. Each layer is strained to the substrate's lattice and relaxed in r²SCAN+rVV10, an alloy as one quasirandom cell of 32 atoms. Its band edges are HSE06's, plus the shift that spin–orbit coupling gives the valence edge at Γ in r²SCAN. An alloy's conduction edge is the centre of its lowest valley, by our own unfolding of the cell's states. A cubic alloy's valence edge comes from the centre of its cell's three top levels, which our own code splits again by the standard three-band formula, with the parent crystals' calculated splitting under that strain and the cell's own strength of spin–orbit coupling. A superlattice of the two, of 24 to 128 atoms and relaxed in r²SCAN, lines them up by the electrostatic potential at its inner atoms. Our own optimiser moves the atoms, and a step whose electrons don't converge is discarded and repeated with another algorithm.", "check_against_measurements": {"summary": "Against 14 measured junctions between families, the barrier for holes missed by 0.38 eV on average and by up to 0.75. Ten have germanium or its tin alloy as one side, six of them from one laboratory, and all ten steps came out too large in size. Only two join a III–V to a II–VI, and both came out about 0.2 eV too small. The other two, with silicon and copper chloride, came out 0.6 eV too small, and silicon-rich layers were left out of these rules after that was seen. Ten were measured on (001), where the offset depends on the interface's make-up, and all were calculated on (110). Barriers for electrons missed by 0.34 on average, their changes were no better than predicting none, and the gaps weren't scored.", "properties": {"barrier for holes": {"bar": "missed, with values 0.38 eV off on average against a bar of 0.34, though its error in a change is 0.17 where predicting no change has 0.49", "least_change_taken_as_resolved": "0.65 eV"}}, "failed": {"barrier for electrons": "an error in a change of 0.34 eV, against a bar of 0.17 and 0.33 for predicting no change"}}, "no_result": "The superlattice's relaxation did not settle.", "run_times": ["r²SCAN+rVV10 relaxation of a strained layer in VASP, 2 runs (4 to 32 atoms): 65 to 1,959 s each on 16 vCPUs (AMD EPYC, Intel Xeon).", "r²SCAN and HSE06 levels of a strained layer in VASP, 2 runs (4 to 32 atoms): 246 to 2,710 s each on 16 vCPUs (AMD EPYC, Intel Xeon).", "r²SCAN levels of a strained layer, without and with spin–orbit coupling, in VASP, 2 runs (4 to 32 atoms): 62 to 757 s each on 16 vCPUs (AMD EPYC, Intel Xeon).", "r²SCAN relaxation of the superlattice in VASP, 3 runs (128 atoms): 5,318 to 5,576 s each on 60 vCPUs (AMD EPYC)."]}